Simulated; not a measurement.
{"formula": "SrLaTa2O3N3", "space_group": "P1", "property": "Seebeck coefficient against doping and temperature", "of": {"carriers": "electrons"}, "method": {"name": "Boltzmann equation at a constant relaxation time, on HSE06's bands with spin–orbit coupling, as our own script fitted them to its levels and r²SCAN's", "program": "The DFT code and BoltzTraP2 26.3.1", "known_error": "In our only tests with gaps over 1 eV in r²SCAN, on three oxides and TiCoSb, whose gaps reach 2.2 eV, it fell short of all 14 measured coefficients, typically by a third. Our checks add no k-points between the lines that a note describes, so a value can occasionally be off by several times what they show, above all where many bands cross near an edge, as in a supercell."}, "notes": ["Each mass is that of one parabolic band with as many electrons and the same conductivity or Seebeck coefficient.", "The values without an axis are for grains of all orientations side by side. In so low a symmetry the axes are the conductivity's principal ones, which are found anew at each doping and temperature.", "While one sign of carrier conducts, the coefficient depends on how the relaxation time changes with energy, and not on its length. The second set of values has scattering in proportion to the density of states, which in doped crystals missed measurements by more, nearly always falling short, and sometimes had the wrong sign.", "Doping only moves the Fermi level in the static crystal's bands, which is crude at 10²¹ per cm³. Phonon drag and polarons are left out, and whether the crystal can be so doped or so heated isn't calculated.", "The remaining notes are on the crystal's structure and ground state.", "The gap in r²SCAN is typically 20 to 30% too narrow, by our tests."], "caution": "Some of these results are doubtful; see the notes after them.", "structure": {"cell": {"a": 5.646, "b": 5.652, "c": 8.292, "alpha": 89.95, "beta": 89.92, "gamma": 89.09}, "sites": [["Sr", "1a", 0, 0, 0], ["Sr", "1a", 0.5019, 0.5237, 0.4972], ["La", "1a", 0.505, 0.4974, 0.9989], ["La", "1a", 1.0023, 0.0331, 0.5009], ["Ta", "1a", 0.0063, 0.5191, 0.755], ["Ta", "1a", 0.4925, 0, 0.7563], ["Ta", "1a", 0.505, 0.0224, 0.2557], ["Ta", "1a", 0.9945, 0.5061, 0.2555], ["O", "1a", 0.1999, 0.2154, 0.7583], ["O", "1a", 0.214, 0.2238, 0.2126], ["O", "1a", 0.2932, 0.7127, 0.2142], ["O", "1a", 0.7055, 0.2941, 0.7195], ["O", "1a", 0.786, 0.8013, 0.7069], ["O", "1a", 0.7949, 0.8043, 0.2647], ["N", "1a", 0.0307, 0.4905, 0.4858], ["N", "1a", 0.2871, 0.7149, 0.7561], ["N", "1a", 0.4413, 0.0126, 0.4845], ["N", "1a", 0.53, 0.0046, 0.9855], ["N", "1a", 0.7158, 0.2934, 0.2516], ["N", "1a", 0.9438, 0.5239, 0.985]], "relaxed_in": "r²SCAN", "starting_structure": "a calculated one from the Materials Project"}, "values": {"net_doping_per_cm3": [1e+18, 1e+19, 1e+20, 1e+21], "seebeck_coefficient_microvolt_per_K": {"300 K": [-468, -274, -112, -37], "600 K": [-572, -375, -193, -74], "900 K": [-638, -441, -252, -107]}, "seebeck_coefficient_with_scattering_by_density_of_states_microvolt_per_K": {"300 K": [-413, -221, -70, -19], "600 K": [-505, -309, -131, -35], "900 K": [-563, -366, -179, -53]}, "seebeck_coefficient_by_axis_microvolt_per_K": {"best conducting": {"300 K": [-466, -273, -111, -32], "600 K": [-568, -372, -189, -64], "900 K": [-631, -433, -244, -93]}, "second": {"300 K": [-476, -282, -117, -36], "600 K": [-579, -382, -198, -71], "900 K": [-642, -444, -254, -101]}, "third": {"300 K": [-453, -259, -96, -68], "600 K": [-565, -369, -196, -129], "900 K": [-672, -475, -296, -178]}}, "conductivity_over_relaxation_time_1e18_per_ohm_m_s": {"300 K": [0.043, 0.43, 4.2, 37], "600 K": [0.041, 0.41, 4.0, 36], "900 K": [0.04, 0.4, 3.9, 36]}, "conductivity_over_relaxation_time_by_axis_1e18_per_ohm_m_s": {"best conducting": {"300 K": [0.074, 0.74, 7.1, 58], "600 K": [0.07, 0.7, 6.8, 56], "900 K": [0.065, 0.65, 6.4, 53]}, "second": {"300 K": [0.043, 0.44, 4.5, 42], "600 K": [0.044, 0.44, 4.5, 41], "900 K": [0.044, 0.44, 4.3, 40]}, "third": {"300 K": [0.011, 0.11, 0.95, 9.7], "600 K": [0.0097, 0.096, 0.9, 11], "900 K": [0.0098, 0.098, 0.97, 13]}}, "undoped_seebeck_coefficient_microvolt_per_K": {"900 K": -415}, "undoped_seebeck_coefficient_with_scattering_by_density_of_states_microvolt_per_K": {"900 K": -930}, "undoped_seebeck_coefficient_by_axis_microvolt_per_K": {"best conducting": {"900 K": -449}, "second": {"900 K": -1161}, "third": {"900 K": 578}}, "undoped_conductivity_over_relaxation_time_1e18_per_ohm_m_s": {"900 K": 3.4e-05}, "undoped_conductivity_over_relaxation_time_by_axis_1e18_per_ohm_m_s": {"best conducting": {"900 K": 5.4e-05}, "second": {"900 K": 2.7e-05}, "third": {"900 K": 2.2e-05}}, "undoped_carriers_of_each_sign_per_cm3": {"900 K": 580000000000000.0}, "fermi_level_above_the_conduction_band_bottom_eV": {"300 K": [-0.07, -0.01, 0.09, 0.34], "600 K": [-0.21, -0.09, 0.06, 0.33], "900 K": [-0.37, -0.19, 0.01, 0.31]}, "conductivity_mass_in_electron_masses": {"300 K": [0.66, 0.66, 0.67, 0.77], "600 K": [0.68, 0.68, 0.7, 0.78], "900 K": [0.71, 0.71, 0.72, 0.79]}, "seebeck_mass_in_electron_masses": {"300 K": [0.82, 0.83, 0.89, 1.2], "600 K": [0.92, 0.92, 0.97, 1.3], "900 K": [1.0, 1.0, 1.1, 1.3]}, "highest_power_factor_over_relaxation_time_1e10_W_per_m_K2_s": {"300 K": 5.8, "600 K": 20, "900 K": 41}, "doping_at_that_power_factor_per_cm3": {"300 K": 6e+20, "600 K": 7e+20, "900 K": 1e+21}, "seebeck_coefficient_at_that_power_factor_microvolt_per_K": {"300 K": -51, "600 K": -89, "900 K": -107}, "with_a_coefficient_of_at_least_100_microvolt_per_K": {"highest_power_factor_over_relaxation_time_1e10_W_per_m_K2_s": {"300 K": 5.2, "600 K": 20}, "doping_at_that_power_factor_per_cm3": {"300 K": 9e+19, "600 K": 5e+20}, "seebeck_coefficient_at_that_power_factor_microvolt_per_K": {"300 K": -116, "600 K": -100}}, "gap_of_these_bands_eV": 2.01}, "ground_state": {"method": "r²SCAN", "program": "dft", "energy_above_hull_meV_per_atom": 44, "magnetic_order": "none"}, "notes_on_the_results": {"notes": ["The bands are r²SCAN's, corrected by a fit to HSE06's own levels at 40 k-points. Near the edges the fit misses a point that is left out of it by about 4 meV, on average.", "The bands have a gap of 2.01 eV, against a gap of 1.37 eV in r²SCAN with spin–orbit coupling. HSE06 places f bands only roughly, so these results would be unreliable if the narrow f bands of La lay near a band edge, which this calculation doesn't tell.", "Within 0.3 eV of their bottom, the conduction bands have minima at Γ (one valley) and at the zone-boundary point k = (0, 0, 0.5) (one valley, 0.18 eV higher). Here k is in the reciprocal axes of the conventional cell. Valleys with a barrier of under 15 meV between them count as one. Where two bands cross, the interpolation can make the crossing look like a valley.", "The sums count the calculated bands' states within 1.2 eV of the band edges, with BoltzTraP2's limit on the Fermi function's argument (fd._FD_XMAX) set to 60. For the second set, our script finds the mean squared velocity at each energy in bins of 0.005 meV, on up to eight randomly shifted k-meshes.", "BoltzTraP2 interpolated the bands from 1,622 k-points that symmetry leaves distinct, and misses further points near the edges by about 1 meV. The crystal's lattice planes lie up to 8.3 Å apart, so each k-point near a band edge was put on a line of 12 across the zone, at right angles to those planes. As a check, the sums were repeated with lines of half as many, and with a Fourier series that is smoother from one line to the next, each time with other random shifts. That changes the given tables of Seebeck coefficients and conductivities by 3% or less, with a coefficient's size taken as at least 86 μV/K and at most 500.", "The undoped values hang on the gap, and the coefficient above all on the assumption that electrons and holes have the same relaxation time. At 900 K they hold only for a perfect crystal, since a real one's defects can outnumber so few carriers. At 300 and 600 K so few carriers cross the gap that they aren't given.", "The highest power factor is sought among the dopings of 10¹⁷ to 10²¹ per cm³ that give the coefficient the carriers' own sign, and leave the Fermi level within 0.5 eV of the gap. At 900 K it is still rising at one of those limits. At 300 and 600 K its coefficient is under 100 μV/K in size, so the carriers' own conduction of heat would leave a poor thermoelectric."]}, "run_times": {"this_property": ["r²SCAN+SOC single point with band energies, 11 runs (20 atoms, 36 k-points): from 45 s (bands at 17 k-points) to 2.1 min (bands at 87 k-points) on 16 vCPUs (Intel Xeon), summing to 16 min.", "Gaussian-process model of a hybrid's correction to the bands, 3 runs: 5 to 6 s each on 4 vCPUs (Intel Xeon), summing to 16 s.", "HSE06+SOC single point with band energies, 3 runs (20 atoms, 18 k-points, light settings): from 2.1 min (bands at 9 k-points) to 6.4 min (bands at 12 k-points) on 16 vCPUs, summing to 13 min.", "r²SCAN+SOC single point with band energies, 11 runs (20 atoms, 36 k-points, bands at 93 k-points): 98 s to 13 min each on 16 vCPUs (Intel Xeon), summing to 51 min.", "BoltzTraP2, band interpolation and Boltzmann transport, 3 runs (20 atoms, 20 bands): from 32 s to 53 s (both of those: 1,622 irreducible k-points) on 4 vCPUs (AMD EPYC), summing to 2.1 min.", "BoltzTraP2, band interpolation and search for valleys (20 atoms, 20 bands, 605 irreducible k-points): 10 s on 4 vCPUs (AMD EPYC).", "Together these used 22 vCPU-hours."]}}